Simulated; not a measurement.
{"stack_from_the_bottom_up": "Ti-terminated TiN(111) | C54 TiSi2(001)", "subject": "The electrical resistance and the adhesion of a clean, sharp join of two conductors, as at the floor of a via in a chip's wiring.", "series": ["Sharp joins of C54 TiSi2 and TiN (what changes is their faces or their orientation, and with those the strains of the match)", "Sharp joins with Ti-terminated TiN(111) (what changes is the other conductor, and with it the match of the lattices)", "Sharp joins with C54 TiSi2(001) (what changes is the other conductor, and with it the match of the lattices)"], "method": {"structure": "Plane-wave PAW r²SCAN in our DFT code, at 0 K, with a smooth cutoff centred on 510 eV and no spin–orbit coupling. The slab has 108 atoms and 57 Å², with vacuum beyond it and a dipole correction. Its crystals share one plane lattice, at which each bulk was relaxed along the normal. Each lead's outer planes keep that bulk's spacing, and the upper ones move as one block. The rest was relaxed with 14 k-points in the plane and 0.2 eV of Gaussian smearing, with spin. The candidate forms were ranked without spin, and only the lowest few were tried with it.", "search": "The learned potentials PET-MAD-XS and PET-MAD proposed forms, in 360 relaxations and short anneals. Those varied each crystal's translation and twin, and the number of each lead's atoms at its face (by whole formula units), which come from or go to its bulk. 2 of 2 independent searches ended within 0.01 J/m² of PET-MAD's lowest. r²SCAN relaxed 3 forms, and the lowest that kept both leads' crystals whole is given. The faces, their terminations and orientation, and the repeat were chosen, and not searched. The interfaces were kept sharp, so mixing and reaction weren't tried.", "resistance": "Landauer transmission at zero bias between two semi-infinite perfect crystals, from plane-wave PAW DFT in our DFT code, in r²SCAN, PBEsol and LAK (the meta-GGA of Lebeda, Aschebrock and Kümmel), all on one structure. The junction's potential comes from a slab of 218 atoms, with about 15 Å or more of each crystal, k-points that span 38 Å or more, a Gaussian smearing of 0.1 eV and no search for lower electronic states. Each crystal's potential comes from a bulk run of its own. The plane waves fade out smoothly around 510 eV in r²SCAN, 480 eV in PBEsol and 570 eV in LAK. The conductance per area, G, is averaged over the electrons' energies at 300 K, with the atoms at rest, and is summed over 100 inequivalent k-points in r²SCAN, on a fixed mesh of 14×14. With G₁ and G₂ the perfect crystals' ballistic conductances, the specific resistance is 1/G − (1/G₁ + 1/G₂)/2, a formula that takes the arriving electrons' directions to be randomised. 1 fΩ m² is 10⁻¹⁵ Ω m².", "adhesion": "The work of adhesion parts two materials. A bare lead is left with a perfect, pure face, for which any atoms come from or go to its bulk. Each half keeps the stack's plane lattice, and was shaken and relaxed by r²SCAN, with no search for reconstructions. The energies are single points with 28 k-points and 0.15 eV of smearing, extrapolated to none, each with a search for lower electronic states, which tries other magnetic orders in r²SCAN only. PBEsol and RPBE use r²SCAN's structures, scaled evenly to their own mean volume of the two leads."}, "checks_and_errors": {"resistance": "This method missed its lab check. On sharp joins of 27 pairs of elemental metals, the main method differed from the resistances measured in cold, mostly sputtered multilayers by a factor of 1.8 on average, with 16 too high, and several off by over threefold. A magnet counted by a quarter of the sum of its two spins' resistances. Without the 4 pairs that mix most in those samples the mean factor was 1.6. Where two pairs' measurements differ by over 75%, it ordered them rightly 83% of the time. Through a layer of h-BN it was many orders of magnitude under the one measurement, whose transferred sheet may not have been in clean contact. We found no usable measurement for a conducting liner, a residue or a compound's join. As a second code, SIESTA with TBtrans repeated 88 of our smaller junctions in PBEsol, on the same structures and by the same formula. Of those, 53 had a liner or residue, and 81 were drawn at random. It gave no result on 2 more. It hadn't finished 2 more. Our DFT code's whole resistance differed from SIESTA's by a median 1.9%, and by at most 17%.", "adhesion": "Works of adhesion missed our lab check, on 12 similar pairs, nearly all with Cu. Clean cells at 0 K differed from the measurements, most of which were made hot, by 99% of their size on average (10 too high).", "our_tests_of_these_stacks": "In 12 stacks, longer leads with refined k-points moved the resistance by under 4%, but by 9% through graphene. In eight, denser k-points moved the work by under 1%. Relaxing 4 Å more of each lead moved the work by up to 3%, and the resistance by up to 4% in six joins and by 5, 9 and 21% through three crystalline films. In 12 joins drawn at random, a search of twice the effort from another seed found a form over 0.01 J/m² lower once, by 0.02 J/m². Another orientation can change both values far more. ", "limits": "A real join is often rough, mixed or contaminated. A small repeat has no widely spaced misfit dislocations, and fixes the crystals' orientation and strain."}, "layers_in_r²SCAN": {"lower TiN": {"crystal": "rock salt", "surface_cells": 7, "principal_strains_in_the_plane_percent": [2.3, 2.0], "strain_along_the_normal_percent": -1.4}, "upper TiSi2": {"crystal": "C54", "axes_of_its_indices_A": [4.8, 8.2, 8.5], "surface_cells": 3, "principal_strains_in_the_plane_percent": [-1.9, -2.2], "strain_along_the_normal_percent": 0.5, "least_angle_between_its_closest_rows_of_metal_or_Si_atoms_and_those_of_the_crystal_below_deg": 18}, "atoms_added_to_the_lower_and_the_upper_lead's_perfect_face": [0, 0]}, "resistance": {"by_method": {"r²SCAN": {"specific_resistance_fOhm_m2": 1.67, "conductance_per_fOhm_m2": 0.3379, "perfect_crystal's_ballistic_conductance_per_fOhm_m2": {"lower TiN": 1.33, "upper TiSi2": 0.55}, "percent_of_channels_reflected": {"lower TiN": 74.5, "upper TiSi2": 38.5}, "percent_that_must_reflect_for_want_of_a_channel_at_the_same_wavevector_of_this_cell": {"lower TiN": 59.0, "upper TiSi2": 0.0}, "change_in_the_resistance_on_every_other_k_point_percent": 0.0}, "PBEsol": {"specific_resistance_fOhm_m2": 1.69, "conductance_per_fOhm_m2": 0.3362, "perfect_crystal's_ballistic_conductance_per_fOhm_m2": {"lower TiN": 1.33, "upper TiSi2": 0.549}, "percent_of_channels_reflected": {"lower TiN": 74.6, "upper TiSi2": 38.7}, "percent_that_must_reflect_for_want_of_a_channel_at_the_same_wavevector_of_this_cell": {"lower TiN": 58.0, "upper TiSi2": 0.0}, "change_in_the_resistance_on_every_other_k_point_percent": 0.4}, "LAK": {"specific_resistance_fOhm_m2": 1.65, "conductance_per_fOhm_m2": 0.3407, "perfect_crystal's_ballistic_conductance_per_fOhm_m2": {"lower TiN": 1.33, "upper TiSi2": 0.553}, "percent_of_channels_reflected": {"lower TiN": 74.4, "upper TiSi2": 38.4}, "percent_that_must_reflect_for_want_of_a_channel_at_the_same_wavevector_of_this_cell": {"lower TiN": 58.0, "upper TiSi2": 0.0}, "change_in_the_resistance_on_every_other_k_point_percent": -0.3}}, "range_across_methods_as_percent_of_their_mean": 1.9, "what_it_adds_to_a_via_of_10_by_10_nm_in_r²SCAN_ohm": 16.7, "specific_resistance_if_the_join_scattered_every_electron_at_random_from_r²SCAN's_leads_fOhm_m2": 1.29}, "adhesion": {"lower TiN | upper TiSi2": {"work_of_adhesion_J_m2": {"r²SCAN": 3.89, "PBEsol": 4.01, "RPBE": 3.36}, "work_functions_of_the_parted_faces_in_r²SCAN_eV": {"lower half": 4.5, "upper half": 3.74}}}, "with_copper_for_comparison": {"Ti-terminated TiN(111) | Cu(111)": {"specific_resistance_fOhm_m2": {"r²SCAN": 1.45, "PBEsol": 1.51, "LAK": 1.43}, "work_of_adhesion_J_m2": {"r²SCAN": 3.71, "PBEsol": 3.91, "RPBE": 3.04}}, "Cu(111) | C54 TiSi2(001)": {"specific_resistance_fOhm_m2": {"r²SCAN": 1.87, "PBEsol": 1.87, "LAK": 1.88}, "work_of_adhesion_J_m2": {"r²SCAN": 2.52, "PBEsol": 2.77, "RPBE": 1.93}}}, "bonds_and_charges_in_r²SCAN": {"lower TiN | upper TiSi2": {"spacing_of_the_two_first_layers_A": 2.27, "their_ranges_of_heights_A": [0.19, 0.48], "pairs_of_the_two_materials": {"N-Si": {"shortest_A": 3.31}, "N-Ti": {"shortest_A": 3.61}, "Ti-Si": {"shortest_A": 2.46, "within_3.07_A": {"per_nm2": 23.0, "mean_A": 2.69}}, "Ti-Ti": {"shortest_A": 2.67, "within_3.48_A": {"per_nm2": 12.4, "mean_A": 2.95}}}, "atoms_at_the_interface": {"lower TiN": {"Ti": {"atoms": 7, "mean_bader_charge_e": 1.35, "mean_hirshfeld_moment_muB": 0.05}}, "upper TiSi2": {"Ti": {"atoms": 3, "mean_bader_charge_e": 1.05, "mean_hirshfeld_moment_muB": 0.04}, "Si": {"atoms": 6, "mean_bader_charge_e": -0.98, "mean_hirshfeld_moment_muB": 0.0}}}}, "the leads' deeper relaxed planes": {"lower TiN": {"N": {"atoms": 14, "mean_bader_charge_e": -1.85, "mean_hirshfeld_moment_muB": 0.01}, "Ti": {"atoms": 14, "mean_bader_charge_e": 1.83, "mean_hirshfeld_moment_muB": 0.06}}, "upper TiSi2": {"Ti": {"atoms": 6, "mean_bader_charge_e": 1.23, "mean_hirshfeld_moment_muB": 0.0}, "Si": {"atoms": 12, "mean_bader_charge_e": -0.61, "mean_hirshfeld_moment_muB": 0.0}}}, "net_bader_charge_e_per_nm2": {"lower TiN": 4.9, "upper TiSi2": -4.9}}, "notes": ["r²SCAN found moments of up to 0.9 μB in the stack and 1.0 μB in the lower half, counting the slab's far faces.", "PBEsol found moments of up to 0.7 μB in the stack and 0.6 μB in the lower half, counting the slab's far faces.", "RPBE found moments of up to 0.8 μB in the stack and 0.7 μB in the lower half, counting the slab's far faces."], "structure": {"about": "The relaxed slab. Its first 28 atoms and its next 18 are perfect crystal, which the lower and the upper lead continue.", "cell_A": [[8.0912, 0.0, 0.0], [-4.064, 6.9965, 0.0], [0.0, 0.0, 34.0]], "atoms_A": [["N", 4.613, 3.999, 10.116], ["N", 0.0, 0.001, 10.116], ["N", -0.585, 3.0, 10.116], ["N", -1.171, 5.998, 10.116], ["N", 2.307, 2.0, 10.116], ["N", 1.721, 4.999, 10.116], ["N", 5.199, 1.001, 10.116], ["Ti", 2.881, 3.666, 8.91], ["Ti", 2.295, 6.665, 8.91], ["Ti", 5.773, 2.667, 8.91], ["Ti", -2.904, 5.665, 8.91], ["Ti", 0.574, 1.667, 8.91], ["Ti", -0.012, 4.666, 8.91], ["Ti", 3.466, 0.668, 8.91], ["N", 3.454, 5.332, 7.705], ["N", 6.932, 1.334, 7.705], ["N", -1.745, 4.333, 7.705], ["N", 1.733, 0.335, 7.705], ["N", 1.148, 3.333, 7.705], ["N", 0.562, 6.332, 7.705], ["N", 4.04, 2.334, 7.705], ["Ti", 1.721, 4.999, 6.5], ["Ti", 5.199, 1.001, 6.5], ["Ti", 4.614, 4.0, 6.5], ["Ti", 0.001, 0.002, 6.5], ["Ti", -0.585, 3.0, 6.5], ["Ti", -1.171, 5.999, 6.5], ["Ti", 2.307, 2.001, 6.5], ["Ti", 1.843, 6.348, 24.871], ["Ti", 1.855, 1.684, 24.871], ["Ti", -2.196, 4.016, 24.871], ["Si", 3.215, 4.047, 24.871], ["Si", -0.836, 6.379, 24.871], ["Si", -0.824, 1.715, 24.871], ["Si", -3.569, 6.318, 24.871], ["Si", 4.535, 1.654, 24.871], ["Si", 0.483, 3.986, 24.871], ["Ti", 1.849, 4.016, 27.013], ["Ti", -2.203, 6.348, 27.013], ["Ti", 5.901, 1.684, 27.013], ["Si", 4.529, 3.986, 27.013], ["Si", 0.477, 6.318, 27.013], ["Si", 0.489, 1.654, 27.013], ["Si", 3.209, 6.379, 27.013], ["Si", 3.221, 1.715, 27.013], ["Si", -0.83, 4.047, 27.013], ["Ti", 2.222, 6.669, 16.115], ["Ti", 5.789, 2.738, 16.099], ["Ti", -2.968, 5.646, 16.022], ["Ti", 0.601, 1.665, 16.215], ["Ti", 0.023, 4.713, 16.11], ["Ti", 3.479, 0.617, 16.046], ["Ti", 2.929, 3.615, 16.057], ["N", 6.94, 1.345, 14.996], ["N", -1.735, 4.35, 14.966], ["N", 1.721, 0.334, 14.967], ["N", 1.151, 3.321, 14.979], ["N", 0.565, 6.325, 14.919], ["N", 4.062, 2.319, 14.95], ["N", 3.423, 5.326, 14.954], ["Ti", 5.197, 1.01, 13.764], ["Ti", 4.615, 3.991, 13.697], ["Ti", -0.015, 0.023, 13.771], ["Ti", -0.568, 3.003, 13.788], ["Ti", -1.174, 5.983, 13.755], ["Ti", 2.292, 1.98, 13.757], ["Ti", 1.731, 5.0, 13.765], ["N", 5.787, 2.665, 12.532], ["N", -2.913, 5.674, 12.526], ["N", 0.571, 1.668, 12.539], ["N", -0.013, 4.658, 12.528], ["N", 3.465, 0.671, 12.523], ["N", 2.876, 3.657, 12.528], ["N", 2.298, 6.664, 12.527], ["Ti", 4.049, 2.339, 11.326], ["Ti", 3.453, 5.325, 11.327], ["Ti", 6.926, 1.342, 11.345], ["Ti", -1.751, 4.337, 11.329], ["Ti", 1.734, 0.321, 11.337], ["Ti", 1.157, 3.334, 11.34], ["Ti", 0.559, 6.334, 11.334], ["Ti", -2.078, 6.423, 18.452], ["Ti", 5.898, 1.548, 18.483], ["Ti", 1.783, 4.074, 18.473], ["Si", 0.51, 6.306, 18.229], ["Si", 0.503, 1.662, 18.677], ["Si", 4.551, 4.046, 18.194], ["Si", 3.069, 1.875, 18.219], ["Si", -0.87, 3.799, 18.31], ["Si", 3.419, 6.336, 18.283], ["Ti", 3.883, 0.533, 20.457], ["Ti", -0.196, 2.875, 20.645], ["Ti", 3.879, 5.169, 20.516], ["Si", 1.183, 5.247, 20.568], ["Si", 1.217, 0.519, 20.64], ["Si", 5.225, 2.9, 20.531], ["Si", 6.601, 0.463, 20.601], ["Si", 2.495, 2.832, 20.567], ["Si", -1.529, 5.12, 20.525], ["Ti", -0.185, 5.174, 22.716], ["Ti", -0.161, 0.517, 22.741], ["Ti", 3.873, 2.853, 22.716], ["Si", 2.504, 5.146, 22.695], ["Si", 2.544, 0.473, 22.709], ["Si", -1.576, 2.804, 22.73], ["Si", 5.237, 0.552, 22.685], ["Si", 1.209, 2.884, 22.728], ["Si", -2.848, 5.225, 22.689]]}, "run_times": ["r²SCAN relaxation of a bulk crystal, in our DFT code, 2 runs (2 to 6 atoms): 5 to 27 s each on 8 vCPUs (AMD EPYC).", "r²SCAN relaxation of the bulk crystals on their common plane lattice, in our DFT code (2 atoms): 156 s on 16 vCPUs (Intel Xeon).", "search for the stack's forms with the learned potentials PET-MAD-XS and PET-MAD, 2 runs (108 atoms): 697 to 844 s each on 16 vCPUs (AMD EPYC).", "r²SCAN relaxation of the stack, in our DFT code, 3 runs (108 atoms): 262 to 397 s each on 16 vCPUs (AMD EPYC, Intel Xeon).", "r²SCAN single point, in our DFT code (108 atoms): 2,133 s on 32 vCPUs (AMD EPYC).", "r²SCAN relaxation of the stack, in our DFT code (108 atoms): 822 s on 32 vCPUs (AMD EPYC 9755).", "r²SCAN single point, in our DFT code (108 atoms): 125 s on one H100.", "r²SCAN relaxation of one of the parted halves, in our DFT code, 3 runs (45 to 63 atoms): 40 to 344 s each on 16 vCPUs (AMD EPYC, Intel Xeon 6975P-C).", "r²SCAN single point, in our DFT code, 3 runs (45 to 63 atoms): 618 to 8,271 s each on 16 vCPUs (AMD EPYC, AMD EPYC 9755, Intel Xeon).", "PBEsol relaxation of a bulk crystal, in our DFT code, 2 runs (2 to 6 atoms): 7 to 28 s each on 16 vCPUs (AMD EPYC).", "PBEsol single point, in our DFT code, 2 runs (45 to 63 atoms): 225 to 435 s each on 16 vCPUs (AMD EPYC 9755, Intel Xeon).", "RPBE relaxation of a bulk crystal, in our DFT code, 2 runs (2 to 6 atoms): 6 to 38 s each on 16 vCPUs (AMD EPYC, Intel Xeon 6975P-C).", "RPBE single point, in our DFT code, 2 runs (45 to 63 atoms): 217 to 1,474 s each on 16 vCPUs (AMD EPYC 9755, Intel Xeon).", "PBEsol single point, in our DFT code (108 atoms): 47 s on one H100.", "RPBE single point, in our DFT code (108 atoms): 27 s on one H100.", "r²SCAN transmission in our DFT code (218 atoms): 82 s on one H100.", "PBEsol transmission in our DFT code (218 atoms): 106 s on one H100.", "LAK transmission in our DFT code (218 atoms): 95 s on one H100."]}